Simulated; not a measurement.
{"formula": "Sr2(VO)3(SeO3)5", "space_group": "Pnma", "property": "relaxed structure and ground state", "method": {"name": "revPBE", "program": "dft", "in_general": "The crystal is relaxed with density functional theory in a plane-wave PAW code, using revPBE, a GGA functional, with spin. DFT starts from a learned potential's guess (PET-MAD or PET-OMat) where that lies near the starting structure, and from the starting structure too where the guess goes far. A few collinear magnetic orders are tried wherever a moment survives, and the relaxation keeps the starting symmetry unless such an order lowers it. All this is at 0 K, for perfectly ordered crystals, without zero-point energy, spin–orbit coupling, a Hubbard U or long-range dispersion forces."}, "structure": {"cell": {"a": 17.815, "b": 10.986, "c": 9.369}, "sites": [["Sr", "4c", 0.1921, 0.25, 0.1635], ["Sr", "4c", 0.2914, 0.25, 0.6201], ["V", "4c", 0.487, 0.25, 0.5239], ["V", "8d", 0.1557, 0.5099, 0.4638], ["Se", "4c", 0.0707, 0.25, 0.6005], ["Se", "8d", 0.0454, 0.0204, 0.177], ["Se", "8d", 0.1962, 0.5109, 0.8017], ["O", "4c", 0.0521, 0.25, 0.7761], ["O", "4c", 0.4406, 0.25, 0.3764], ["O", "8d", 0.0639, 0.1166, 0.032], ["O", "8d", 0.0864, 0.6015, 0.4764], ["O", "8d", 0.0825, 0.6178, 0.1201], ["O", "8d", 0.1162, 0.0793, 0.2844], ["O", "8d", 0.1377, 0.1313, 0.5923], ["O", "8d", 0.2212, 0.5639, 0.6297], ["O", "8d", 0.2411, 0.6218, 0.8976], ["O", "8d", 0.2639, 0.1018, 0.8348]], "relaxed_in": "revPBE", "starting_structure": "a measured one from the Crystallography Open Database", "before_relaxation": {"space_group": "Pnma", "cell": {"a": 16.921, "b": 10.644, "c": 9.059}, "sites": [["Sr", "4c", 0.191, 0.25, 0.1143], ["Sr", "4c", 0.2824, 0.25, 0.6449], ["V", "4c", 0.4794, 0.25, 0.5207], ["V", "8d", 0.1593, 0.5076, 0.4694], ["Se", "4c", 0.0628, 0.25, 0.6036], ["Se", "8d", 0.0471, 0.0187, 0.1825], ["Se", "8d", 0.1854, 0.5195, 0.8214], ["O", "4c", 0.044, 0.25, 0.7813], ["O", "4c", 0.4323, 0.25, 0.368], ["O", "8d", 0.0604, 0.1154, 0.0331], ["O", "8d", 0.0889, 0.6065, 0.4646], ["O", "8d", 0.0898, 0.6157, 0.1191], ["O", "8d", 0.1215, 0.0827, 0.2831], ["O", "8d", 0.1302, 0.1305, 0.6005], ["O", "8d", 0.2172, 0.5653, 0.6505], ["O", "8d", 0.2394, 0.6199, 0.9219], ["O", "8d", 0.2482, 0.1059, 0.8604]]}}, "values": {"volume_Å3_per_atom": 16.37, "density_g_per_cm3": 3.66, "formation_energy_eV_per_atom": -1.544, "band_gap_eV": 1.23, "least_direct_gap_eV": 1.23, "magnetic_order": "antiferromagnetic", "net_spin_moment_μB_per_formula_unit": 0.0, "largest_atomic_spin_moment_μB": 0.67}, "measured": ["The calculation began from the structure of COD 4317369 (Zhang et al., Inorganic Chemistry, 2010, doi:10.1021/ic1020737)."], "notes_on_the_results": {"notes": ["Relaxed Sr₂(VO)₃(SeO₃)₅: space group Pnma, 112 atoms in the primitive cell, 16.37 Å³ per atom, 3.66 g/cm³", "Neighbours: Sr1 has 8 O (4 at 2.58, 2 at 2.87 and 2 at 2.98 Å). Sr2 has 8 O (6 at 2.58 to 2.67 and 2 at 3.04 Å) [distorted SrO₈ cube; 1 more O at 3.50 Å]. V1 has 6 O (1 at 1.61 and 5 at 2.07 to 2.20 Å) [VO₆ octahedron, uneven bonds, angles 82 to 97°]. V2 has 6 O (1 at 1.60, 4 at 1.99 to 2.13 and 1 at 2.42 Å) [VO₆ octahedron, uneven bonds, angles 68 to 109°]. Se1, Se2 and Se3 have 3 O at 1.68 to 1.77 Å [SeO₃ trigonal pyramid]. O1 has 1 Se at 1.68 Å and 1 V at 2.20 Å (Se–O–V 160°). O2 and O4 have 1 V at 1.60 to 1.61 Å. O3 and O5 have 1 Se at 1.74 to 1.75 Å, 1 V at 2.07 to 2.11 Å (Se–O–V 120 to 121°) and 1 Sr at 2.67 to 2.98 Å. O6, O8 and O10 have 1 Se at 1.74 to 1.77 Å, 1 V at 2.03 to 2.13 Å (Se–O–V 103 to 123°) and 1 Sr at 2.58 to 2.63 Å. O7 has 1 Se at 1.77 Å, 1 V at 1.99 Å (Se–O–V 135°) and 1 Sr at 3.04 Å. O9 has 1 Se at 1.71 Å, 1 V at 2.42 Å and 2 Sr at 2.58 and 2.87 Å. The shortest Sr–V distance is 3.60 Å.", "DFT ends in this structure from a learned potential's guess, which lay near the starting structure.", "Formation energy: −1.544 eV per atom, from fcc Sr (space group Fm-3m, ferromagnetic in revPBE, unlike the real metal), bcc V (space group Im-3m), trigonal Se (space group P3_121) and O₂ molecules.", "Magnetism: antiferromagnetic, with no net moment. Spins are opposed in all of the V2–V2 pairs at 5.28 Å and in half of the V1–V2 pairs at 5.51 Å. The moments within atomic spheres, whose radii are about 0.4 of each atom's shortest bond and so grow with it, are V1 ±0.67, V2 ±0.66, O2 ±0.09, O4 ±0.09 μB. A doubled cell would be over our limit of 160 atoms, so spins that are one cell apart were parallel in every start.", "This is the lowest state found from 50 collinear starts. On the structure relaxed from parallel spins, rougher runs with fewer k-points give the states these energies in meV per V, by the share of pairs that are opposed: this order (all of V2–V2 at 5.28 Å, half of V1–V2 at 5.51 Å and all of V2–V2 at 5.59 Å), −2.2; all of V2–V2 at 5.28 Å, half of V1–V2 at 5.51 Å and none of V2–V2 at 5.59 Å, −2.1; half of V2–V2 at 5.28 Å, 3/4 of V1–V2 at 5.51 Å and half of V2–V2 at 5.59 Å, −2.1; parallel, 0. With the full k-points, and relaxed only where that promised a gain, this state lies 2.2 meV per V below parallel spins. Relaxing this order promised next to no gain, so its structure is the one to which the parallel start relaxed. The list leaves out further states, from −2.0 up.", "Band gap (revPBE): 1.23 eV, direct, at the zone-boundary point k = (0, 0, 0.5). The conduction bands are as low at Γ, to within 0.01 eV. Here k is in the reciprocal axes of the conventional cell."]}, "run_times": {"this_calculation": ["The learned potential PET-OMat, first guess at the structure, which DFT may not use (112 atoms): 34 s on 4 vCPUs (AMD EPYC).", "revPBE single point, 54 runs (112 atoms, spin-polarised): from 22 s (4 k-points, light settings) to 4.2 min (24 k-points) on 16 vCPUs, summing to 47 min.", "revPBE single point (112 atoms, 4 k-points, light settings): 40 s on 4 vCPUs (AMD EPYC).", "revPBE relaxation (112 atoms, 8 k-points, spin-polarised, 12 steps): 3.1 min on 16 vCPUs (AMD EPYC).", "revPBE single point with band energies, 2 runs (112 atoms, 24 k-points, spin-polarised): 8.5 min (bands at 31 k-points) and 16 min (bands at 38 k-points) on 16 vCPUs (Intel Xeon).", "Together these used 20 vCPU-hours."]}}